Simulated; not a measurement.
{"material": "A free film of polar orthorhombic (Pca2₁) Hf0.5Zr0.5O2 with (101) faces, 8 layers of cations thick, at +1.5% biaxial strain, bare", "series": ["A free film of polar orthorhombic (Pca2₁) Hf0.5Zr0.5O2 with (101) faces, 8 layers of cations thick, bare. What changes is the strain.", "A free film of a compound in the phase polar orthorhombic (Pca2₁) with (101) faces, 8 layers of cations thick, at +1.5% biaxial strain, bare. What changes is the compound.", "A free film of Hf0.5Zr0.5O2 with faces that come from the fluorite cube's {110}, 8 layers of cations thick, at +1.5% biaxial strain, bare. What changes is the phase and its face.", "A free film of polar orthorhombic (Pca2₁) Hf0.5Zr0.5O2 with (101) faces, 8 layers of cations thick, at +1.5% biaxial strain. What changes is what cancels the polarisation's bound charge."], "method": "Plane-wave PAW DFT in VASP 6.6.1, with static nuclei and a 600 eV cutoff, on a neutral periodic film of Zr8Hf8O32 with 14 Å of vacuum and a dipole correction. It was cut from the crystal's r²SCAN+rVV10 structure (indexed on a cell of 5.248, 5.039 and 5.061 Å at 90.0°, 90.2° and 90.0°), with a face of 5.114 × 7.414 Å at 90.0°. Hf and Zr fill alternate planes, which cross the film. Energies are on a 2×1 k-mesh that is shifted off Γ. Levels are on a 2×2 one with Γ, which can miss a band's edge, and so are HSE06's energies, as differences from r²SCAN+rVV10's. One-shot HSE06 is HSE06's energy and levels on r²SCAN+rVV10's orbitals, without self-consistency. There is no vibrational energy, substrate or electrode. The learned potential PET-MAD, with an electrostatic term of ours, relaxed 474 arrangements of a face on 1 cut between the layers of cations, with the inside held, and then 19 whole films. It also relaxed 24 starts made from the forms that like films take at another thickness or strain, in a smaller cell or in a like compound, or from its own with Hf and Zr exchanged. With steps from PET-MAD, r²SCAN+rVV10 relaxed 6 structures, and this is the lowest that keeps the phase. The others ended -0.08, -0.08, -0.08, +0.12 and -0.84 eV from it. No larger cell was searched, and no other phase unless this film or a like one fell into it. Every atom was free, with no symmetry. The other functionals' values are single points on that structure and on its crystal's. By our own marks, a film keeps its phase if at most a twentieth of its middle layers' bonds break, as few are new, and as vectors they lie within 0.35 Å of the crystal's on average. A bond that moves by over 1.2 Å counts as broken.", "known_errors": ["r²SCAN+rVV10's bare surface energies, as means over Wulff shapes, against 17 measured on oxides, nearly all by calorimetry on powders: 28% off on average (our mark is 25%), and 7 are too large in size; the changes between them are 79% off (mark 50%), and 37 of 49 go the right way. This missed our marks. The measurements disagree too: monoclinic ZrO2 has 3.45 J/m² by its heat of solution (Radha et al., 2009), and 1.93 by that of adsorbing water (Drazin and Castro, 2015).", "r²SCAN+rVV10's shifts of the outer atoms, against 18 from diffraction on TiO2, Al2O3, MgO and ZnO: 64% off on average (our mark is 40%), and 12 are too large in size; 16 of 18 have the right sign. This missed our marks.", "The crystals' ionisation energies in HSE06, one-shot or self-consistent, against 9 from photoemission on oxides and GaN: 7% off on average (our mark is 10%), and 3 are too large in size; the changes between them are 71% off (mark 50%), and 24 of 27 go the right way. This missed our marks.", "A search with twice the effort, from another seed, found a lower form, by over 0.02 J/m², in 0 of 40 bare films that keep their phase. The largest gain was 0.00 J/m², or 0% of their mean surface energy.", "The records give the forms so found, but a film with no such start may have missed as much.", "In PBEsol, Quantum ESPRESSO's energies for each area differ from VASP's by 1.1% on average, in 82 of our bare films.", "On average over the 306 of our bare Hf0.5Zr0.5O2 films that had both, one-shot HSE06 differs from self-consistent HSE06 by 0.2% in the energy for each area, +0.05 eV (+0.6%) in the ionisation energy and +0.13 eV (+2.4%) in the gap."], "doubts": ["Some of these results are doubtful; see the notes after them."], "thickness_at_the_crystal's_density_nm": 1.44, "r²SCAN+rVV10_phase": "Of the 81 bonds that its middle has as cut, it has broken 1, and it has made 2 new. As vectors they lie 0.25 Å from the crystal's. The coordination there is 6.5. So it keeps its phase. It is only metastable, as another film that was found lies 0.84 eV a cell (53 meV per cation) lower in r²SCAN+rVV10, at the same lattice. Of the 81 bonds that that one's middle has as cut, it has broken 18, and it has made 9 new. As vectors they lie 0.73 Å from the crystal's. The coordination there is 6.7. So it has left its phase, as it was cut. Of the compound's crystals that we calculated, each turned and strained to fit, the nearest to its middle is polar orthorhombic (Pca2₁), with the atoms a root-mean-square 0.10 Å off, and the next is non-polar orthorhombic (Pbcn), at 0.40 Å. So it may be the same phase turned or shifted.", "energies": {"about": "The film's energy over that of its crystal under the same strain, for the area of its two faces, so it's their mean.", "excess_energy_J_per_m2": {"r²SCAN+rVV10": 2.099, "r²SCAN": 1.854, "PBEsol": 1.727, "LDA": 1.929, "one-shot HSE06": 1.701, "HSE06": 1.694, "spread_as_percent_of_the_main_value": 19}, "the_compound's_usual_phase": "monoclinic (P2₁/c)", "the_film's_energy_over_that_phase's_crystal_meV_per_cation": {"r²SCAN+rVV10": 676.7, "r²SCAN": 614.4, "PBEsol": 585.0, "LDA": 649.6, "one-shot HSE06": 586.4, "HSE06": 584.7}, "its_own_crystal's_part_of_that_meV_per_cation": {"r²SCAN+rVV10": 55.9, "r²SCAN": 66.1, "PBEsol": 74.0, "LDA": 79.1, "one-shot HSE06": 83.3, "HSE06": 83.5}}, "r²SCAN+rVV10_stress": {"about": "The film's stress beyond its crystal's, as the mean of its two faces. It's positive where a face would shrink, and x is along the cell's first axis.", "excess_stress_N_per_m": {"xx": -3.93, "yy": -0.48, "xy": -0.28}, "the_crystal's_own_GPa": {"xx": 6.12, "yy": 4.6, "xy": 0.05}}, "r²SCAN+rVV10_polarisation": {"the_crystal's_bound_charge_by_formal_charges": "0.81 e on each face of the cell (34 μC/cm²), positive on the bottom", "cations'_mean_shift_against_the_anions_along_x_y_and_the_normal_A": {"in_the_crystal": [0.0, -0.203, -0.181], "in_the_film's_middle": [-0.014, -0.14, -0.028]}, "about_that_shift": "The film's is the crystal's, plus the mean change in each middle cation's offset from the centre of the 8 anions that are its nearest in the unstrained crystal.", "that_shift_in_the_middle_along_the_crystal's_as_percent_of_it": 45}, "levels_eV": {"the_top's_vacuum_over_the_bottom's": {"r²SCAN+rVV10": 1.64, "r²SCAN": 1.65, "PBEsol": 1.51, "LDA": 1.5, "HSE06": 1.74}, "about_the_edges": "Against the vacuum beside each face. The film's own edges are its last filled and first empty levels, wherever in the film they lie. The crystal's edges are those of the bulk, placed by the mean potential at the middle layers' cations, so they leave out surface states and confinement.", "the_film's_own_edges": {"r²SCAN+rVV10": {"top": {"ionisation_energy": 6.68, "electron_affinity": 3.49}, "bottom": {"ionisation_energy": 5.04, "electron_affinity": 1.85}, "gap": 3.19}, "one-shot HSE06": {"top": {"ionisation_energy": 7.44, "electron_affinity": 3.07}, "bottom": {"ionisation_energy": 5.8, "electron_affinity": 1.43}, "gap": 4.37}, "HSE06": {"top": {"ionisation_energy": 7.39, "electron_affinity": 3.28}, "bottom": {"ionisation_energy": 5.65, "electron_affinity": 1.54}, "gap": 4.11}}, "the_crystal's_edges": {"r²SCAN+rVV10": {"top": {"ionisation_energy": 7.34, "electron_affinity": 2.89}, "bottom": {"ionisation_energy": 5.7, "electron_affinity": 1.25}, "gap": 4.45}, "one-shot HSE06": {"top": {"ionisation_energy": 8.09, "electron_affinity": 2.41}, "bottom": {"ionisation_energy": 6.45, "electron_affinity": 0.77}, "gap": 5.68}, "HSE06": {"top": {"ionisation_energy": 8.08, "electron_affinity": 2.5}, "bottom": {"ionisation_energy": 6.34, "electron_affinity": 0.76}, "gap": 5.58}}}, "r²SCAN+rVV10_structure": {"about": "Coordinations are Hoppe's effective ones, with their weighted bond lengths. An anion's charge is Bader's, with its hydrogens'. A face's anions are those down to 1.2 Å under its outer layer of cations.", "space_group_within_0.05_A": "P1", "its_cut_leaves_two_like_faces": false, "the_crystal": {"coordination": 6.7, "bond_A": 2.147, "bader_charge_e": 2.68, "anions": ["4 O on 3 cations at 2.12 Å, -1.33 e", "4 O on 4 cations at 2.20 Å, -1.35 e"]}, "layers_of_cations_from_the_top": {"coordination": [4.7, 5.9, 6.4, 6.4, 6.5, 6.6, 6.6, 5.0], "bond_A": [2.049, 2.107, 2.138, 2.128, 2.132, 2.142, 2.135, 2.057], "bader_charge_e": [2.58, 2.66, 2.68, 2.67, 2.67, 2.66, 2.65, 2.57]}, "spacings_between_them_A": [1.532, 1.914, 1.815, 1.82, 1.658, 2.071, 1.291], "their_changes_from_the_crystal's_percent": [-14.6, 6.6, 1.1, 1.4, -7.6, 15.3, -28.1], "each_face's_anions_and_any_foreign_ones_inside": {"top": ["3 O on 2 cations at 2.01 Å, -1.27 e", "1 O on 3 cations at 2.10 Å, -1.28 e"], "bottom": ["1 O on 2 cations at 2.01 Å, -1.25 e", "3 O on 3 cations at 2.15 Å, -1.32 e"]}, "cell_A": [[5.114, 0.0, 0.0], [0.0, 7.414, 0.0], [0.0, 0.0, 27.5]], "fractional_positions": {"O": "0.8635 0.0003 0.7458; 0.4857 0.4488 0.7279; 0.9759 0.5815 0.7178; 0.4261 0.0186 0.7098; 0.9915 0.2393 0.6674; 0.4414 0.7270 0.6566; 0.9138 0.8544 0.6511; 0.4865 0.2720 0.6461; 0.9770 0.5137 0.6083; 0.5144 0.9855 0.5906; 0.0394 0.0981 0.5789; 0.5087 0.5295 0.5780; 0.0518 0.7663 0.5425; 0.4868 0.2482 0.5258; 0.9549 0.3644 0.5174; 0.5376 0.7897 0.5163; 0.9878 0.0190 0.4695; 0.5303 0.5111 0.4600; 0.4907 0.0412 0.4529; 0.0611 0.6274 0.4515; 0.0510 0.2936 0.4150; 0.4716 0.7671 0.3941; 0.5354 0.2954 0.3878; 0.9403 0.8748 0.3830; 0.9801 0.5435 0.3397; 0.5120 0.0281 0.3302; 0.4784 0.5425 0.3255; 0.0333 0.1414 0.3250; 0.9852 0.8165 0.2750; 0.4196 0.2747 0.2618; 0.4648 0.7943 0.2615; 0.9087 0.4057 0.2542", "Zr": "0.7211 0.7839 0.7144; 0.2420 0.0140 0.6461; 0.7578 0.2907 0.5882; 0.2601 0.5368 0.5208; 0.7474 0.7908 0.4518; 0.2276 0.0567 0.3960; 0.7147 0.3052 0.3145; 0.1901 0.5669 0.2736", "Hf": "0.6859 0.2228 0.7137; 0.2335 0.4925 0.6705; 0.7360 0.7474 0.5892; 0.2798 0.0062 0.5247; 0.7318 0.2656 0.4613; 0.2815 0.5154 0.3966; 0.7064 0.7773 0.3274; 0.2642 0.0288 0.2744"}}, "notes_on_the_results": {"doubts": ["By formal charges, the crystal's polarisation and any moved ions leave over 11 μC/cm² on each face. So its energy and stress include those of the field and the changed polarisation throughout it, and aren't its faces' own.", "Any faces with which it leaves its phase are passed over, so its faces needn't be those that it has at other thicknesses.", "No barrier towards the lower film was calculated, so this one may only rest on a shoulder on the way there."]}, "run_times": ["a crystal's r²SCAN+rVV10 relaxation in VASP, with steps from PET-MAD, 6 runs (12 to 24 atoms): 246 to 776 s each on 16 vCPUs (AMD EPYC, Intel Xeon).", "a search of the faces with the learned potential PET-MAD, 2 runs (48 atoms): 265 to 393 s each on 16 vCPUs (AMD EPYC).", "a film's r²SCAN+rVV10 relaxation in VASP, with steps from PET-MAD, 6 runs (48 atoms): 496 to 1,268 s each on 16 vCPUs (AMD EPYC, Intel Xeon).", "relaxations with the learned potential PET-MAD, 4 runs (48 atoms): 47 to 151 s each on 8 vCPUs (AMD EPYC, Intel Xeon).", "a film's single points in VASP, in r²SCAN+rVV10, r²SCAN, PBEsol and the LDA, with Bader's charges by critic2 (48 atoms): 732 s on 16 vCPUs (AMD EPYC).", "a film's one-shot HSE06 single point in VASP, after one in r²SCAN+rVV10 (48 atoms): 882 s on 16 vCPUs (AMD EPYC).", "a film's HSE06 single point in VASP, after one in r²SCAN+rVV10 (48 atoms): 5,737 s on 32 vCPUs (Intel Xeon).", "a crystal's single points in VASP, in r²SCAN+rVV10, r²SCAN, PBEsol and the LDA, with Bader's charges by critic2, 2 runs (12 atoms): 143 to 198 s each on 8 vCPUs (AMD EPYC, Intel Xeon).", "a crystal's one-shot HSE06 single point in VASP, after one in r²SCAN+rVV10, 4 runs (12 atoms): 174 to 288 s each on 8 vCPUs (AMD EPYC).", "a crystal's HSE06 single point in VASP, after one in r²SCAN+rVV10, 4 runs (12 atoms): 929 to 1,161 s each on 32 vCPUs (AMD EPYC).", "a crystal's single points in VASP, in r²SCAN+rVV10, r²SCAN, PBEsol and the LDA, with Bader's charges by critic2, 2 runs (12 atoms): 169 to 322 s each on 16 vCPUs (AMD EPYC)."]}